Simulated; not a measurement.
{"formula": "GdRh4B4", "space_group": "P4_2/nmc", "property": "electric field gradients and quadrupole couplings", "method": {"name": "r²SCAN", "program": "dft", "known_error": "In our tests on 74 crystals, none a known magnet or with a U, 83 quadrupole couplings lay typically 10% from the measured ones, but small ones can be far off, and in four salts with nearly degenerate d orbitals Fe's Mössbauer splittings were mostly 1.6 to 3 times too large."}, "notes": ["The gradients are for atoms at rest. Vzz is the tensor's principal value of largest size. A coupling is the size of eQVzz/h, for the isotope's tabulated quadrupole moment Q (Stone, IAEA, INDC(NDS)-0833, 2021).", "Spin–orbit coupling is left out, which can move the gradients at and beside Gd. In our tests it moved some heavy elements' by next to nothing, and Bi's in Bi₂Se₃ by over half.", "The gradient at Gd is less sure than the known error says: in our tests on three metals, Gd's was 0.4 to 1.6 times the measured one.", "The gradients are those of the magnetic state, whose order, uneven filling of the orbitals or slight distortion can give a site a gradient or an asymmetry that the structure's symmetry forbids. Where it makes a site's atoms differ, the largest is given. An NQR line leaves out the hyperfine field of that order, which would split it.", "The remaining notes are on the crystal's structure and ground state.", "A real form can lie above another if it is made at high pressure or temperature. DFT can also misrank two forms, as r²SCAN puts rutile above anatase, and hcp Co above bcc.", "r²SCAN can choose the wrong magnetic order in a metal."], "caution": "Some of these results are doubtful; see the notes after them.", "values": {"sites": {"Gd": {"Vzz_1e21_V_per_m2": -11.7, "asymmetry": 0.0, "isotope": "155Gd", "quadrupole_coupling_size_MHz": 359, "highest_NQR_line_MHz": 179}, "Rh": {"Vzz_1e21_V_per_m2": -2.98, "asymmetry": 0.56}, "B": {"Vzz_1e21_V_per_m2": -0.41, "asymmetry": 0.49, "Vzz_axis": "at 22° to its shortest bond (to B)", "isotope": "11B", "quadrupole_coupling_size_MHz": 0.405, "highest_NQR_line_MHz": 0.21}}}, "structure": {"origin_choice": 2, "cell": {"a": 5.318, "c": 7.442}, "sites": [["Gd", "2a", 0.75, 0.25, 0.75], ["Rh", "8g", 0.25, 0.5016, 0.6053], ["B", "8g", 0.25, 0.0803, 0.9008]], "relaxed_in": "r²SCAN", "starting_structure": "a calculated one from the Materials Project"}, "ground_state": {"method": "r²SCAN", "program": "dft", "energy_above_hull_meV_per_atom": 25, "magnetic_order": "antiferromagnetic", "kind_of_order_is_decided_in_this_method": false}, "notes_on_the_results": {"notes": ["By Löwdin's projections, B's p orbital along the axis of Vzz holds 0.87 electrons, and the two across it 0.84 each on average. These counts move charge from anions to cations, so they compare only between sites with like neighbours, and to about 0.03 electron. In our tests an imbalance of under 0.2 electron followed the gradient poorly.", "At Gd and Rh, a coarser mesh of k-points may change the gradient by up to a quarter, or by 0.04 × 10²¹ V/m² where it is small.", "The remaining notes are on the crystal's structure and ground state.", "Another structure of this formula, one built by analogy with a form of GdIr₄B₄, in space group P4_2/n, lies 23 meV per atom below the crystal.", "The magnetic order is undecided, since the lowest states are too close to rank with confidence."]}, "run_times": {"this_property": ["r²SCAN single point with electric field gradients, 3 runs (18 atoms, spin-polarised): from 1.9 min (490 k-points) to 23 min (864 k-points) on 16 vCPUs (AMD EPYC), summing to 30 min.", "r²SCAN single point (18 atoms, 512 k-points, spin-polarised): 2.3 min on 16 vCPUs (AMD EPYC).", "Together these used 8.5 vCPU-hours."]}}